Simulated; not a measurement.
{"formula": "FeNi4Ga", "space_group": "C2/m", "property": "relaxed structure and formation energy", "method": {"name": "r²SCAN", "program": "dft", "known_error": "On magnetic metals in our tests, it missed measured formation enthalpies by 0.08 eV per atom and volumes by 2% on average. Its competing phases and elements may have used any of our builds. Put on one zero, their energies agreed within 0.13 meV per atom in nine of ten, but about one magnetic run in fifty ended in another state."}, "notes": ["A learned potential took the relaxation's first steps, and DFT finished it. No distortion of lower symmetry was looked for, except any that an order of spins or orbitals brings, so the crystal may be unstable against one.", "The hull is built from a list of measured and predicted phases of these elements, in the same method. Most of those were relaxed by a learned potential and then loosely by DFT, which in a few left the potential's cell as it was.", "In our tests the cohesive energies of 22 transition metals missed by 0.4 eV per atom on average, and a compound carries its elements' errors in proportion.", "The states at the Fermi level are averaged over about 0.1 eV.", "A label such as Ni1 counts that element's sites, in the structure's order.", "The formation energy is relative to ferromagnetic bcc Fe, ferromagnetic fcc Ni and α-Ga.", "Our list of phases has no other structure of this formula, so none was compared.", "r²SCAN puts the magnetic metals Cr, Fe and Co too low in energy beside many of their compounds, so one that has been made can seem unstable, most of all where that element is among its competing phases. In our tests, the formation energies of CoSb, Co₂P, Zr₂Co, HfCo₂, FeGe, FeSi and Cr₃Si lay about 0.1 to 0.2 eV per atom above measured ones, but those of Pt's alloys with Cr or Fe (CrPt₃, FePt, FePt₃ and Fe₃Pt) lay about as far below.", "r²SCAN can give a metal moments that are too large, or that the real one lacks, and can choose the wrong order."], "caution": "Some of these results are doubtful; see the notes after them.", "values": {"formation_energy_eV_per_atom": -0.148, "energy_above_hull_meV_per_atom": 81, "cohesive_energy_eV_per_atom": 4.5, "band_gap_eV": 0.0, "states_at_fermi_level_per_eV_per_atom": 0.67, "unenhanced_sommerfeld_coefficient_mJ_per_K2_per_mol_of_atoms": 1.57, "density_g_per_cm3": 8.91, "volume_Å3_per_atom": 11.2, "magnetic_order": "antiferromagnetic", "kind_of_order_is_decided_in_this_method": false, "net_moment_μB_per_formula_unit": 0.0, "dimensions_of_bonding": 3, "is_polar": false, "nearest_neighbours_Å": {"Fe–Ni": 2.46, "Ni–Ni": 2.46, "Ni–Ga": 2.48}, "neighbours": {"Fe": "10 Ni (4 at 2.46, 4 at 2.47 and 2 at 2.55 Å) and 2 Fe at 2.60 Å [cuboctahedron]", "Ni1": "7 Ni at 2.46 to 2.60 Å, 3 Fe (2 at 2.47 and 1 at 2.55 Å) and 2 Ga at 2.50 Å [cuboctahedron]", "Ni2": "2 Fe at 2.46 Å, 3 Ga (2 at 2.48 and 1 at 2.58 Å) and 7 Ni at 2.49 to 2.60 Å [cuboctahedron]", "Ga": "10 Ni (4 at 2.48, 4 at 2.50 and 2 at 2.58 Å) and 2 Ga at 2.60 Å [cuboctahedron]"}, "shortest_distances_of_other_pairs_Å": {"Fe–Ga": 3.37}, "lowest_mixture_of_other_formulas": [{"formula": "FeNi3", "space_group": "Pm-3m", "share_of_atoms": 0.444, "formation_energy_eV_per_atom": -0.13, "structure_is_from": "the Materials Project"}, {"formula": "Ni5Ga3", "space_group": "Cmmm", "share_of_atoms": 0.444, "formation_energy_eV_per_atom": -0.359, "structure_is_from": "the Materials Project"}, {"formula": "FeNi", "space_group": "P4/mmm", "share_of_atoms": 0.111, "formation_energy_eV_per_atom": -0.105, "structure_is_from": "the Materials Project"}], "energy_above_that_mixture_meV_per_atom": 81}, "structure": {"cell": {"a": 8.373, "b": 2.598, "c": 6.735, "beta": 113.49}, "sites": [["Fe", "2a", 0, 0, 0], ["Ni", "4i", 0.3322, 0, 0.1641], ["Ni", "4i", 0.3364, 0, 0.6704], ["Ga", "2c", 0, 0, 0.5]], "relaxed_in": "r²SCAN", "before_relaxation": {"source": "a calculated one from the Alexandria database", "space_group": "C2/m", "cell": {"a": 8.418, "b": 2.598, "c": 6.906, "beta": 114.09}, "sites": [["Fe", "2a", 0, 0, 0], ["Ni", "4i", 0.3318, 0, 0.1637], ["Ni", "4i", 0.3357, 0, 0.6698], ["Ga", "2c", 0, 0, 0.5]]}}, "notes_on_the_results": {"notes": ["The magnetic order is undecided, since the lowest states are too close to rank with confidence."]}, "run_times": {"relaxation_and_ground_state": ["The learned potential PET-OMat, first guess at the structure, which DFT may not use (6 atoms): 14 s on 4 vCPUs (AMD EPYC).", "r²SCAN single point, 6 runs (6 atoms): from 11 s (144 k-points, spin-polarised) to 31 s (735 k-points, spin-polarised, light settings) on 4 vCPUs (Intel Xeon), summing to 2.2 min.", "r²SCAN single point, 19 runs (spin-polarised): from 10 s (6 atoms, 800 k-points, light settings) to 3.2 min (24 atoms, 288 k-points, light settings) on 16 vCPUs, summing to 11 min.", "r²SCAN relaxation, 3 runs (spin-polarised): from 15 s (6 atoms, 576 k-points, 5 steps) to 45 s (12 atoms, 320 k-points, 6 steps) on 16 vCPUs, summing to 79 s.", "r²SCAN single point with band energies, 2 runs (12 atoms, 800 k-points, bands at 232 k-points, spin-polarised): 43 to 53 s each on 16 vCPUs (AMD EPYC).", "Together these used 3.9 vCPU-hours."]}}